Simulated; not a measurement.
{"formula": "CaPd2Al", "space_group": "Pmmn", "property": "relaxed structure and formation energy", "method": {"name": "r²SCAN", "program": "dft", "known_error": "On alloys and other crystals with few anions or none in our tests, it missed measured formation enthalpies by 0.05 eV per atom and volumes by 1.5% on average. Its competing phases and elements may have used any of our builds. Put on one zero, their energies agreed within 0.13 meV per atom in nine of ten, but about one magnetic run in fifty ended in another state."}, "notes": ["A learned potential took the relaxation's first steps, and DFT finished it. No distortion of lower symmetry was looked for, except any that an order of spins or orbitals brings, so the crystal may be unstable against one.", "The hull is built from a list of measured and predicted phases of these elements, in the same method. Most of those were relaxed by a learned potential and then loosely by DFT, which in a few left the potential's cell as it was.", "In our tests the cohesive energies of 22 transition metals missed by 0.4 eV per atom on average, and a compound carries its elements' errors in proportion.", "The states at the Fermi level are averaged over about 0.1 eV.", "The formation energy is relative to fcc Ca, fcc Pd (ferromagnetic in r²SCAN, unlike the real metal; the moments lower that metal by about 10 meV per Pd atom) and fcc Al."], "structure": {"origin_choice": 2, "cell": {"a": 4.272, "b": 6.74, "c": 5.563}, "sites": [["Ca", "2a", 0.25, 0.25, 0.1526], ["Pd", "4e", 0.25, 0.0473, 0.6503], ["Al", "2b", 0.25, 0.75, 0.3591]], "relaxed_in": "r²SCAN", "before_relaxation": {"source": "a calculated one from the Alexandria database", "space_group": "Pmmn", "origin_choice": 2, "cell": {"a": 4.353, "b": 6.641, "c": 5.603}, "sites": [["Ca", "2a", 0.25, 0.25, 0.153], ["Pd", "4e", 0.25, 0.0434, 0.6536], ["Al", "2b", 0.25, 0.75, 0.3521]]}}, "values": {"formation_energy_eV_per_atom": -0.791, "energy_above_hull_meV_per_atom": 62, "cohesive_energy_eV_per_atom": 4.26, "band_gap_eV": 0.0, "states_at_fermi_level_per_eV_per_atom": 0.31, "unenhanced_sommerfeld_coefficient_mJ_per_K2_per_mol_of_atoms": 0.72, "density_g_per_cm3": 5.8, "volume_Å3_per_atom": 20.02, "magnetic_order": "none", "dimensions_of_bonding": 3, "is_polar": false, "nearest_neighbours_Å": {"Pd–Al": 2.54, "Ca–Pd": 3.09}, "neighbours": {"Ca": "8 Pd (2 at 3.09, 2 at 3.11 and 4 at 3.13 Å) and 6 Al (2 at 3.46 and 4 at 3.56 Å)", "Pd": "3 Al (2 at 2.54 and 1 at 2.58 Å), 3 Pd (1 at 2.73 and 2 at 2.79 Å) and 4 Ca (1 at 3.09, 1 at 3.11 and 2 at 3.13 Å)", "Al": "6 Pd (4 at 2.54 and 2 at 2.58 Å) and 6 Ca (2 at 3.46 and 4 at 3.56 Å) [distorted icosahedron]"}, "lowest_mixture_of_other_formulas": [{"formula": "Ca2Pd3Al", "space_group": "R-3m", "share_of_atoms": 0.5, "formation_energy_eV_per_atom": -0.818, "structure_is_from": "Alexandria"}, {"formula": "CaPd3Al2", "space_group": "Imma", "share_of_atoms": 0.5, "formation_energy_eV_per_atom": -0.888, "structure_is_from": "our own calculations"}], "energy_above_that_mixture_meV_per_atom": 62}, "notes_on_the_results": {"notes": ["Another structure of this formula, one built by analogy with a form of MgPd₂Al, in space group Fm-3m, lies 128 meV per atom above the crystal.", "No lower state came from starting with parallel spins."]}, "run_times": {"relaxation_and_ground_state": ["The learned potential PET-MAD, first guess at the structure, which DFT may not use (8 atoms): 15 s on 4 vCPUs (AMD EPYC).", "r²SCAN single point, 5 runs (8 atoms): from 11 s (200 k-points, light settings) to 31 s (588 k-points) on 4 vCPUs (Intel Xeon), summing to 1.7 min.", "r²SCAN relaxation (8 atoms, 240 k-points, 5 steps): 9 s on 16 vCPUs (Intel Xeon).", "r²SCAN single point with band energies (8 atoms, 280 k-points, bands at 246 k-points): 14 s on 16 vCPUs (Intel Xeon).", "Together these used 14 vCPU-minutes."]}}